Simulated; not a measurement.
{"material": "CuAl₂ with Bi on 6 of 16 Al sites", "family": "alloyed compounds of solder joints and wire bonds", "design": {"compound": "CuAl2", "pad_additive": "none", "pad_percent": 20, "solder_additive": "Bi", "solder_percent": 40}, "formula": "Cu4Al5Bi3", "started_from": "a measured structure of the plain compound (Meetsma et al., Journal of Solid State Chemistry, 1989; Crystallography Open Database 9012196)", "space_group_of_that_start": "I4/mcm", "method": "r²SCAN, at 0 K, with the cell and atoms relaxed and without spin–orbit coupling", "check_against_measurements": {"summary": "For plain compounds the change of volume passed its check against diffraction, where differences between two missed by 1.6 percentage points (root mean square, 106 crystals), or 2.1 for those of Fe and Co (19). So did an additive's effect on it in alloys without Fe or Co, missing by 0.8 in 10 series. The heat was compared with calorimetry on 52 crystals, and on 11 additions, whose effects it missed by 3.7 kJ for each mole of atoms, against a bar of 2.5, and the energy above rivals is unchecked.", "properties": {"change of volume": {"bar": "missed, with an error in an additive's effect of 1.01 percentage points in alloys with Fe or Co, the only ones that missed, against a bar of 1 and 1.7 for predicting no change", "least_change_taken_as_resolved": "2.2 percentage points"}, "heat of reaction": {"bar": "missed, with an error in a change of 11 kJ for each mole of atoms, against a bar of 8 and 27 for predicting no change", "least_change_taken_as_resolved": "11.1 kJ/mol of atoms"}}}, "warnings": "The compound is in the lowest of the ordered structures that were tried, which isn't always the one that is known, and it may form only when hot or under pressure. Most measured compounds of Cu, Ni, Fe and Co give out more heat than is calculated, so a positive heat needn't mean that one doesn't form. The rivals are the elements and a list of binary compounds, calculated in the same way, with no solid solutions or ternary compounds. Phonons aren't tested.", "volume_change_on_forming_from_the_solid_elements_percent": -2.31, "heat_of_formation_kJ_per_mole_of_atoms": 8.11, "energy_above_its_rivals_kJ_per_mole_of_atoms": 23.53, "rivals_lowest_mixture_by_shares_of_the_atoms": {"Bi": 0.25, "Cu2Al3": 0.417, "CuAl": 0.333}, "largest_move_of_an_atom_on_relaxing_angstrom": 0.96, "largest_strain_of_the_cells_shape_percent": 12.0, "passes_the_test_of_stability": false, "test_of_stability": "On relaxing, no atom moves by over 0.6 Å and the cell's shape strains by at most 12%. The crystal also lies at most 5 kJ for each mole of atoms above its rivals, or, if the compound without additives already lies above its own rivals, at most 5 kJ more than that.", "volume_cubic_angstrom_per_atom": 19.205, "density_g_per_cm3": 7.321, "structure_before_relaxing": {"cell_angstrom": [[8.3941, 0.0, 0.0], [-3.295, 7.7203, 0.0], [-3.295, -3.3678, 6.947]], "symbols": ["Cu", "Cu", "Al", "Al", "Al", "Al", "Cu", "Cu", "Al", "Al", "Bi", "Bi", "Cu", "Cu", "Al", "Al", "Al", "Al", "Cu", "Cu", "Bi", "Bi", "Bi", "Bi"], "fractional_positions": [[0.75, 0.75, 0.0], [0.75, 0.0, 0.25], [0.4081, 0.875, 0.2831], [0.5919, 0.625, 0.2169], [0.9081, 0.5331, 0.125], [0.0919, 0.9669, 0.375], [0.25, 0.5, 0.25], [0.25, 0.75, 0.5], [0.9081, 0.625, 0.5331], [0.0919, 0.375, 0.4669], [0.4081, 0.2831, 0.375], [0.5919, 0.7169, 0.625], [0.75, 0.25, 0.5], [0.75, 0.5, 0.75], [0.4081, 0.375, 0.7831], [0.5919, 0.125, 0.7169], [0.9081, 0.0331, 0.625], [0.0919, 0.4669, 0.875], [0.25, 0.0, 0.75], [0.25, 0.25, 0.0], [0.9081, 0.125, 0.0331], [0.0919, 0.875, 0.9669], [0.4081, 0.7831, 0.875], [0.5919, 0.2169, 0.125]]}, "structure_after_relaxing": {"cell_angstrom": [[8.0866, -0.3304, 0.1718], [-3.4791, 7.9134, -0.6646], [-2.8964, -3.8285, 7.5729]], "symbols": ["Cu", "Cu", "Al", "Al", "Al", "Al", "Cu", "Cu", "Al", "Al", "Bi", "Bi", "Cu", "Cu", "Al", "Al", "Al", "Al", "Cu", "Cu", "Bi", "Bi", "Bi", "Bi"], "fractional_positions": [[0.78067, 0.74472, 0.04898], [0.78761, 0.00335, 0.29804], [0.43364, 0.89841, 0.3095], [0.52071, 0.63334, 0.15715], [0.93329, 0.56535, 0.11441], [0.04554, 0.91253, 0.38113], [0.21374, 0.51809, 0.20967], [0.21167, 0.74576, 0.464], [0.94729, 0.61992, 0.58024], [0.05271, 0.38008, 0.41976], [0.42347, 0.27473, 0.46442], [0.57653, 0.72527, 0.53558], [0.78833, 0.25424, 0.536], [0.78626, 0.48191, 0.79033], [0.47929, 0.36666, 0.84285], [0.56636, 0.10159, 0.6905], [0.95446, 0.08747, 0.61887], [0.06671, 0.43465, 0.88559], [0.21239, -0.00335, 0.70196], [0.21933, 0.25528, -0.04898], [0.87789, 0.10917, 0.03348], [0.12211, 0.89083, 0.96652], [0.38753, 0.65883, 0.80845], [0.61247, 0.34117, 0.19155]]}, "additives_sites": "One ordered arrangement, the lowest that the learned potential PET-MAD found on relaxing candidates. It also gave the starting volume.", "unused_percentage": "Where the design's additive is \"none\", nothing is added, and the percentage beside it has no effect.", "run_times": ["search of arrangements with the learned potential PET-MAD (24 atoms): 171 s on 16 vCPUs (AMD EPYC).", "r²SCAN relaxation of the cell (24 atoms): 944 s on 16 vCPUs (AMD EPYC).", "r²SCAN relaxation of the cell (24 atoms): 268 s on 60 vCPUs (AMD EPYC).", "r²SCAN bands in the DFT code (24 atoms): 54 s on 60 vCPUs (AMD EPYC)."]}